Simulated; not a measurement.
{"material": "rutile TiO₂ with 1 Ba for Ti and 1 O vacancy in 8 formula units, in the lowest arrangement found, stress-free", "wanted": "its permittivity, soft modes and gap, as a capacitor's dielectric", "series": ["rutile TiO₂ with 1 M for Ti and 1 O vacancy in 8 formula units, in the lowest arrangement found, stress-free: M changes", "rutile TiO₂ with n times 1 Ba for Ti and 1 O vacancy, in the lowest arrangement found, stress-free: the share changes", "rutile TiO₂ with 1 Ba for Ti in 8 formula units, made neutral, in the lowest arrangement found, stress-free: what makes it neutral changes"], "method": "Plane-wave PAW DFT in VASP 6.6.1 (a patched build, r10 and r13), at 0 K and without spin, in a neutral periodic cell, Ti₇BaO₁₅. It has a cutoff of 600 eV, mostly the GW potentials, a correction for Pulay stress, and 16 k-points, moved a quarter of a step off Γ. The learned potential PET-MAD relaxed all 5 distinct arrangements of the added and missing atoms. It then searched for distortions from 184 shaken starts, and PBEsol relaxed its lowest 2 minima and went on from the lowest. The arrangements had two searches, of which the second and longer favoured symmetric ones, and replaced the first only if PBEsol put it 3 meV per formula unit lower. Each functional relaxed the atoms and the lattice itself, and went on downhill wherever a vibration at Γ was unstable, alone or with a strain, whose stiffness was taken from the learned potential. So only distortions with this cell's period were tried. Force constants are by central differences: along all 66 directions in PBEsol, and along the soft and polar ones (10 in r²SCAN+rVV10 and 11 in the LDA) in the others, with PBEsol's between the rest. Optical permittivities and Born charges are by perturbation theory, which VASP doesn't have for meta-GGAs. So each permittivity that is labelled r²SCAN+rVV10 has that functional's structure and forces, but PBEsol's optical part and Born charges on that structure. For fields of 1 MV/cm, the atoms are relaxed at fixed strain under the field's forces on their zero-field Born charges, with the symmetry that the field leaves. Gaps are on a finer mesh through Γ. A hybrid's is for the r²SCAN+rVV10 structure, as PBEsol's gap there plus the hybrid's change from it on a coarse mesh. The dielectric-dependent hybrid is PBE0 with its share of exact exchange set to 1 over PBEsol's mean optical permittivity there.", "definitions": "Permittivities are relative and at fixed strain, for one domain with classical ions at 0 K, and have no part from moving walls, hopping defects or carriers. a, b and c are the conventional axes of the ideal rutile structure, as this cell deforms them. Where it shears them, values along a, b and c are along the three perpendicular directions that lie nearest to them. A mean is a third of the trace. A numerical range is for every force constant being 0.1 eV/Å² stiffer or softer, and a permittivity is given as over a value where a direction that carries a dipole is too flat to resolve. The permittivity between two fields is the change in electric displacement over the change in field, each applied to the relaxed cell. An axis's soft mode is the lowest transverse vibration that gives at least a tenth of the ions' permittivity along it, or else the one that gives most. Where several give about a tenth, a slight change in the forces can change which that is. A negative frequency is an imaginary one. A polar distortion is one that allows a polarisation which the ions on their ideal sites wouldn't, and may be only a dopant's off-centring. Shifts are from the nearest ideal sites, less the anions' mean shift. Their polarisation has no part from the electrons, and includes that of the atoms that move around a dopant or vacancy, which isn't ferroelectricity. Space groups hold within 0.012 Å, and coordinations are Hoppe's effective ones. A cell's framework is the bonds of the cations on Ti's sites, up to 1.3 times each one's mean length. The cell counts as its phase while it keeps most of the ideal framework's bonds, gains few others, and keeps roughly its shape, so it may be tilted, distorted, or rebuilt around a dopant.", "known_errors": ["Against measurements, where the first method is judged by marks that were set beforehand. In these checks alone, a cell with any polar distortion counts as having a 1/ε of 0, since none of the measured crystals is ferroelectric.", "1/ε of rutile, anatase, SnO₂ and GeO₂ at room temperature, in r²SCAN+rVV10, PBEsol and the LDA: 7 values are off by a mean 27%, 31% and 21%, or with signs −23%, −31% and −19% (mark 20%). That misses.", "1/ε of rutile, titanates and BaZrO₃ under 50 K, in r²SCAN+rVV10, PBEsol and the LDA: 6 values are off by a mean 32%, 49% and 31%, or with signs −27%, −49% and −2.7% (mark 20%). That misses.", "1/ε between undoped oxides or their axes, in r²SCAN+rVV10, PBEsol and the LDA: 20 changes are off by 23%, 24% and 26% of their mean size (mark 50%); the sign is right in 20, 20 and 20 of 20 (mark 80%). That passes. Scored again afterwards, with each polar cell's own permittivity: 20 changes are off by 24%, 26% and 26% of their mean size; the sign is right in 20, 19 and 20 of 20.", "1/ε with doping or alloying, in rutile, perovskites and MgO, where Al in rutile has only a sign, in r²SCAN+rVV10, PBEsol and the LDA: 7 changes are off by 132%, 122% and 136% of their mean size (mark 50%); the sign is right in 8, 5 and 7 of 10 (mark 80%). That misses. Scored again afterwards, with each polar cell's own permittivity: 7 changes are off by 62%, 72% and 63% of their mean size; the sign is right in 8, 6 and 7 of 10.", "SrTiO₃'s permittivity between ±1 MV/cm at room temperature, from a fit that is probably extrapolated, and which of two directions in rutile a field lowers more, in r²SCAN+rVV10, PBEsol and the LDA: 1 value is off by 39%, 54% and 17%, or with signs 39%, 54% and 17% (mark 30%); the sign is right in 1, 1 and 1 of 1 (mark 100%). That misses.", "Undoped oxides' soft modes at room temperature, in r²SCAN+rVV10, PBEsol and the LDA: 11 values are off by a mean 17%, 27% and 15%, or with signs −14%, −27% and −9% (mark 15%). That misses.", "Undoped oxides' lattice constants at room temperature, in r²SCAN+rVV10, PBEsol and the LDA: 12 values are off by a mean 0.2%, 0.3% and 1.2%, or with signs −0.2%, −0.3% and −1.2% (mark 0.5%). That passes.", "Undoped oxides' optical permittivity, which for the first method is PBEsol's on its structure, in r²SCAN+rVV10, PBEsol and the LDA: 7 values are off by a mean 15%, 16% and 15%, or with signs 15%, 16% and 15% (mark 10%). That misses.", "Undoped oxides' gaps, mostly optical ones, in HSE06, the dielectric-dependent hybrid, r²SCAN+rVV10, PBEsol and the LDA: 18 values are off by a mean 8%, 6%, 29%, 42% and 40%, or with signs −2.6%, 3.0%, −29%, −42% and −40% (mark 10%); 11 changes are off by 38%, 20%, 38%, 48% and 43% of their mean size (mark 50%); the sign is right in 10, 11, 10, 9 and 10 of 11 (mark 80%). That passes.", "Undoped rutile TiO₂ is much too soft here. Its permittivity in r²SCAN+rVV10 is about 270 along a and 440 along c, against a measured 90 and 167 at room temperature, and 115 and 251 at 4 K (Samara and Peercy). So it probably turns polar too readily with strain or dopants. In PBEsol even the stress-free crystal distorts, by its vibration at (½, ½, ¼), which the real one doesn't.", "A ferroelectric cell's permittivity is that of one frozen domain. So a dopant or strain that makes it more polar can lower it here, and yet raise it at room temperature, by bringing the Curie point nearer. No such permittivity has a check against measurements.", "A finer k-mesh moved a soft mode's force constant by up to 0.1 eV/Å² in rutile, anatase and SrTiO₃, which is about 3% of a permittivity of 100, and 30% of one of 1,000. Equivalent axes can differ by as much. Four cases were repeated whole on finer meshes, which moved their gaps by under 1%.", "In the first 63 repeats in Quantum ESPRESSO, with other potentials, PBEsol's 1/ε differed by a median 3%. Soft crystals differed more: KTaO₃'s permittivity was about 330 here and 2,500 there, and BaO's 109 and 75.", "A doped cell is one arrangement, and not an average over them. So the arrangement, and the cell's shape, can decide the sign of a change, and of a trend with the share.", "The learned potential slightly favours polar forms. Of the first 135 cells that were searched again from another seed, two ended lower, by 1 and 4 meV per formula unit. "], "doubts": ["Some of these results are doubtful; see the notes after them."], "static_permittivity_along_a_b_c": {"r²SCAN+rVV10": [24.4, 24.4, 28.5], "PBEsol": [25.5, 25.5, 28.5], "LDA": [22.7, 22.7, 26.0]}, "mean_static_permittivity": {"r²SCAN+rVV10": 25.8, "PBEsol": 26.5, "LDA": 23.8}, "principal_static_permittivities": {"r²SCAN+rVV10": [11.9, 28.6, 36.9], "PBEsol": [12.2, 28.6, 38.6], "LDA": [11.5, 26.1, 33.8]}, "optical_permittivity_along_a_b_c": {"PBEsol on the r²SCAN+rVV10 structure": [5.24, 5.24, 5.74], "PBEsol": [5.22, 5.22, 5.72], "LDA": [5.29, 5.29, 5.81]}, "along c (the most polarisable axis in PBEsol)": {"static_permittivity's_numerical_range": {"r²SCAN+rVV10": [28.2, 28.9], "PBEsol": [28.2, 28.8], "LDA": [25.8, 26.2]}, "permittivity_between_fields_of_±1_MV_per_cm": {"r²SCAN+rVV10": 28.4, "PBEsol": 28.5, "LDA": 26.0}, "polarisation_gained_in_each_field_uC_per_cm2": {"r²SCAN+rVV10": [2.42, 2.43], "PBEsol": [2.43, 2.44], "LDA": [2.21, 2.22]}, "energy_stored_in_each_field_J_per_cm3": {"r²SCAN+rVV10": [1.2, 1.21], "PBEsol": [1.21, 1.22], "LDA": [1.1, 1.11]}}, "soft_mode_along_a_b_c_per_cm": {"r²SCAN+rVV10": [240, 240, 212], "PBEsol": [232, 232, 206], "LDA": [238, 238, 213]}, "its_share_of_the_ions'_permittivity": {"r²SCAN+rVV10": [0.17, 0.17, 0.23], "PBEsol": [0.17, 0.17, 0.21], "LDA": [0.15, 0.15, 0.17]}, "the_cell's_lowest_and_highest_optical_vibration_per_cm": {"PBEsol": [53, 860]}, "gap_eV": {"r²SCAN+rVV10": 2.89, "PBEsol": 2.51, "LDA": 2.5, "HSE06": 4.09, "dielectric-dependent hybrid": 4.22}, "dielectric-dependent_hybrid's_share_of_exact_exchange": 0.185, "space_group": {"r²SCAN+rVV10": "Cm, whose arrangement is itself polar", "PBEsol": "Cm, whose arrangement is itself polar", "LDA": "Cm, whose arrangement is itself polar"}, "a_b_c_A": {"r²SCAN+rVV10": [5.034, 5.034, 2.991], "PBEsol": [5.049, 5.049, 2.979], "LDA": [4.994, 4.994, 2.955]}, "angles_deg": {"r²SCAN+rVV10": [91.6, 91.6, 77.7], "PBEsol": [91.5, 91.5, 77.4], "LDA": [91.7, 91.7, 77.7]}, "volume_per_formula_unit_A3": {"r²SCAN+rVV10": 37.0, "PBEsol": 37.02, "LDA": 35.98}, "mean_polar_shift_of_Ti_along_a_b_c_A": {"r²SCAN+rVV10": [-0.008, -0.008, 0.015], "PBEsol": [-0.01, -0.01, 0.014], "LDA": [-0.009, -0.009, 0.014]}, "polarisation_of_the_ions'_shifts_by_formal_charges_uC_per_cm2": {"r²SCAN+rVV10": 6.5, "PBEsol": 6.1, "LDA": 6.4}, "what_explains_them_in_r²SCAN+rVV10": {"by_element": {"Ti": {"mean_bond_A": 1.901, "shortest_bond_A": 1.709, "coordination": 4.9, "largest_shift_A": 0.74, "mean_PBEsol_born_charge_along_a_b_c_e": [5.0, 5.0, 5.69]}, "Ba": {"mean_bond_A": 2.607, "shortest_bond_A": 2.461, "coordination": 6.2, "largest_shift_A": 0.67, "mean_PBEsol_born_charge_along_a_b_c_e": [2.84, 2.84, 2.88]}, "O": {"largest_shift_A": 0.74, "mean_PBEsol_born_charge_along_a_b_c_e": [-2.52, -2.52, -2.85]}}, "framework's_bonds": {"ideal": 45, "lost": 2, "new": 3}, "cations_on_the_sites_beside_each_anion_vacancy": ["Ti Ti Ti"], "valence_edge": {"over_the_mean_potential_at_the_oxygen_cores_eV": 122.55, "elements'_shares": {"O": 0.95}}, "conduction_edge": {"over_the_mean_potential_at_the_oxygen_cores_eV": 125.44, "elements'_shares": {"Ti": 0.93, "O": 0.07}}}, "changes": {"from": "rutile TiO₂, stress-free", "1000 over the mean static permittivity": {"r²SCAN+rVV10": 35.7, "PBEsol": 35.7, "LDA": 37.9, "methods_agree_on_the_sign": "yes"}, "the permittivity between fields of ±1 MV/cm along the most polarisable axis": {"r²SCAN+rVV10": -275.6, "PBEsol": -386.5, "LDA": -246.0, "methods_agree_on_the_sign": "yes"}, "the gap, in eV": {"r²SCAN+rVV10": 0.68, "PBEsol": 0.64, "LDA": 0.66, "HSE06": 0.69, "dielectric-dependent hybrid": 1.22, "methods_agree_on_the_sign": "yes"}}, "r²SCAN+rVV10_structure": {"cell_A": [[5.544, 5.545, -0.13], [4.465, -4.465, 0.0], [-4.921, -0.457, -5.916]], "fractional_positions": {"Ti": "0.3587 0.8875 0.7750; 0.1284 0.6293 0.2586; 0.9295 0.3572 0.7143; 0.6390 0.1269 0.2537; 0.8903 0.9822 0.9643; 0.8326 0.7496 0.4993; 0.4365 0.5155 0.0309", "Ba": "0.3191 0.2378 0.4757", "O": "0.3830 0.2059 0.8186; 0.3830 0.6127 0.8186; 0.0724 0.7579 0.5157; 0.3778 0.7478 0.4955; 0.0222 0.3108 0.1627; 0.0222 0.8519 0.1627; 0.1931 0.5095 0.0189; 0.8824 0.0602 0.7359; 0.8824 0.6757 0.7359; 0.6532 0.2615 0.5230; 0.9554 0.2438 0.4876; 0.6505 0.4443 0.2642; 0.3713 0.0292 0.0584; 0.6615 0.9830 0.9659; 0.6505 0.8199 0.2642"}}, "notes_on_the_results": {"doubts": ["From some starts the learned potential relaxed the rutile cell into another structure, which it put about 136 meV per formula unit lower, so that cell is probably only metastable.", "The rutile cell is partly rebuilt, since its framework has 3 bonds that the ideal phase lacks."]}, "run_times": ["a search with the learned potential PET-MAD, 4 runs (23 atoms): 82 to 169 s each on 16 vCPUs (AMD EPYC, Intel Xeon).", "a search with the learned potential PET-MAD, 4 runs (23 atoms): 177 to 257 s each on 32 vCPUs (AMD EPYC, Intel Xeon).", "PBEsol relaxation in VASP, 10 runs (23 atoms): 85 to 474 s each on 16 vCPUs (AMD EPYC, Intel Xeon).", "PBEsol forces on displaced atoms in VASP, 11 runs (23 atoms): 996 to 2,334 s each on 16 vCPUs (AMD EPYC, Intel Xeon).", "r²SCAN+rVV10 relaxation in VASP, 5 runs (23 atoms): 391 to 1,463 s each on 16 vCPUs (AMD EPYC, Intel Xeon).", "PBEsol permittivity and Born charges by perturbation theory in VASP, 3 runs (23 atoms): 842 to 1,378 s each on 16 vCPUs (AMD EPYC, Intel Xeon).", "r²SCAN+rVV10 forces on displaced atoms in VASP, 9 runs (23 atoms): 563 to 1,258 s each on 16 vCPUs (AMD EPYC, Intel Xeon).", "LDA relaxation in VASP, 5 runs (23 atoms): 133 to 633 s each on 16 vCPUs (AMD EPYC, Intel Xeon).", "LDA forces on displaced atoms in VASP, 5 runs (23 atoms): 185 to 843 s each on 16 vCPUs (AMD EPYC, Intel Xeon).", "r²SCAN+rVV10 relaxation under constant forces in VASP, 2 runs (23 atoms): 1,192 to 1,965 s each on 16 vCPUs (AMD EPYC).", "r²SCAN+rVV10 levels on a fine mesh in VASP (23 atoms): 658 s on 16 vCPUs (AMD EPYC).", "PBEsol relaxation under constant forces in VASP, 2 runs (23 atoms): 283 to 297 s each on 16 vCPUs (AMD EPYC).", "PBEsol levels on a fine mesh in VASP, 6 runs (23 atoms): 270 to 438 s each on 16 vCPUs (AMD EPYC).", "LDA permittivity and Born charges by perturbation theory in VASP (23 atoms): 1,005 s on 16 vCPUs (AMD EPYC).", "LDA relaxation under constant forces in VASP, 2 runs (23 atoms): 285 to 363 s each on 16 vCPUs (AMD EPYC, Intel Xeon).", "LDA levels on a fine mesh in VASP (23 atoms): 374 s on 16 vCPUs (AMD EPYC).", "HSE06 single point in VASP, 5 runs (23 atoms): 521 to 798 s each on 32 vCPUs (AMD EPYC, Intel Xeon).", "dielectric-dependent hybrid single point in VASP (23 atoms): 789 s on 32 vCPUs (AMD EPYC).", "a relaxation with the learned potential PET-MAD, 4 runs (23 atoms): 33 to 60 s each on 8 vCPUs (AMD EPYC)."]}